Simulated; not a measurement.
{"material": "Nb₃Rh on BP(001)", "family": "metallic compounds on III–V and II–VI semiconductors", "design": {"semiconductor": "BP", "face": "(001)", "contact": "Nb3Rh"}, "name": "Nb₃Rh on BP(001)", "semiconductor": "BP", "semiconductor_face": "(001)", "contact": "Nb3Rh", "contact_structure": "relaxed from COD 1538197", "contact_space_group": "Pm-3n", "spin": "none, so any magnetic order is left out", "terminating_element": null, "segregated_element": null, "method": "Periodic cells of alternating semiconductor and contact, each with two interfaces and its own orientation of the contact, which takes the strain. The learned potential PET-MAD chose each cell's endings and arrangement. Our DFT code then relaxed all but the semiconductor's middle in r²SCAN (PAW, 480 eV). A barrier joins r²SCAN's Fermi level to the bulk's HSE06 band edges through the electrostatic potential in that middle, with spin–orbit coupling in the valence edge. It and the interface energy are means of the cell's two interfaces. The interface energy is against the bulk semiconductor and the strained contact, whose strain energy is the learned potential's, at the chemical potentials given, which are in the middle of any range that is left free, and against the pure element for any added atoms. That with no reservoir has each cell at the potentials that favour it least, of those that the two crystals allow. A relaxation has settled once its forces are under 0.12 eV/Å and the next step promises under 0.03 eV, or once they are under 0.35 eV/Å and two steps have gained under 0.03 eV.", "check_against_measurements": {"summary": "This method failed its comparison with measurements on such contacts. Against 47 published barriers of cleanly laid contacts on III–V crystals, nearly all pure metals and two on an antimony-covered face, it was 0.30 eV off (root mean square), and 0.19 eV too low on average. The difference between two contacts on one crystal was 0.22 eV off, which is worse than the 0.17 eV of predicting none, though the difference between two semiconductors under one metal did beat that. These compounds, the ordered alloys and interface energies are unchecked. So these values are this method's, and aren't known to be a real contact's.", "properties": {}}, "notes": ["with one cell, the barrier is that of the arrangement found, and another search could give a different one", "every interface is clean and at 0 K; the search lets the outer 3 to 4 Å of each crystal mix, which for a reactive metal can take up most or all of the contact, as that may be only 11 Å thick", "the search is short and can miss the lowest arrangement, and the barriers have no image lowering or band bending", "the k-mesh is shifted to leave out the zone's centre, so states at a band's very edge aren't sampled; a negative barrier means that the Fermi level lies in the band, and its size is rough", "VASP supplied the band edges' small steps from the k-mesh to the true extrema, and the spin–orbit shift"], "caution": "Some of these results are doubtful; see the notes after them.", "electron_barrier_eV": 1.14, "hole_barrier_eV": 0.8, "hse06_band_gap_eV": 1.95, "interface_energy_J_per_m2": 1.15, "interface_energy_with_no_reservoir_J_per_m2": 1.74, "values_are": "means over the cells", "cells_without_a_result": 0, "barrier_standard_error_eV": 0.14, "barrier_standard_error_is": "from the 0.14 eV by which such a contact's cells usually scatter", "chemical_potentials_against_the_elements_eV": {"B": -0.48, "P": -0.48, "Nb": -0.21, "Rh": -0.63}, "cells": [{"contact_face": "(100)", "contact_strains_percent": [-1.6, -1.6], "area_angstrom2": 51.3, "formula": "B45Nb34P52Rh12", "electron_barrier_eV": 1.14, "hole_barrier_eV": 0.8, "interface_energy_J_per_m2": 1.15, "k_mesh": [4, 4, 1], "largest_force_eV_per_angstrom": 0.07, "relaxation_settled": true, "thickest_mixed_layer_angstrom": 0.0, "contact_atoms": 46, "contact_atoms_over_3.6_angstrom_from_the_semiconductors": 30, "structure_from_the_learned_potential": {"lattice_angstrom": [[3.205, 6.409, 0.0], [-6.409, 3.205, 0.0], [-1.973, -2.559, 37.778]], "species": ["Rh", "Nb", "Rh", "Nb", "Nb", "Nb", "Nb", "Nb", "Nb", "Nb", "Rh", "Nb", "Nb", "Rh", "P", "P", "P", "P", "P", "P", "B", "B", "B", "B", "B", "P", "P", "P", "P", "P", "B", "B", "B", "B", "B", "P", "P", "P", "P", "P", "B", "B", "B", "B", "B", "P", "P", "P", "P", "P", "B", "B", "B", "B", "B", "P", "P", "P", "P", "P", "B", "B", "B", "B", "B", "P", "P", "P", "P", "P", "B", "B", "B", "B", "B", "P", "P", "P", "P", "P", "B", "B", "B", "B", "B", "P", "P", "P", "P", "P", "B", "B", "B", "B", "B", "P", "P", "P", "P", "P", "B", "B", "B", "B", "B", "P", "P", "P", "P", "P", "P", "Rh", "Nb", "Nb", "Rh", "Nb", "Nb", "Nb", "Nb", "Nb", "Nb", "Rh", "Rh", "Nb", "Nb", "Nb", "Nb", "Rh", "Rh", "Nb", "Nb", "Nb", "Nb", "Nb", "Nb", "Nb", "Nb", "Rh", "Rh", "Nb", "Nb", "Nb", "Nb"], "cartesian_positions_angstrom": [[-2.668, 7.912, -15.031], [0.12, 7.476, -15.015], [-1.069, 3.066, -15.009], [0.92, 5.078, -15.008], [-3.935, 3.47, -14.923], [-4.723, 5.868, -14.901], [-1.9, 5.499, -13.896], [-0.212, 0.694, -13.435], [-2.356, 2.743, -12.54], [-3.88, 7.404, -12.506], [0.754, 6.314, -12.48], [0.051, 3.572, -12.357], [-1.485, 8.099, -12.263], [-4.33, 4.682, -12.015], [-1.938, 5.161, -11.58], [-4.756, 6.298, -10.299], [1.557, 6.794, -10.263], [-4.774, 3.192, -10.259], [-1.602, 2.664, -10.117], [-1.617, 6.679, -10.114], [0.002, 0.047, -9.14], [0.039, 3.127, -9.117], [-3.224, 6.45, -9.051], [0.01, 6.461, -9.052], [-3.214, 3.156, -9.046], [0.007, 4.792, -8.015], [-3.244, 8.056, -7.962], [-3.175, 4.802, -7.961], [0.041, 1.583, -7.918], [-0.028, 8.014, -7.867], [-1.584, 4.803, -6.831], [1.583, 4.813, -6.823], [-4.775, 4.795, -6.799], [-1.588, 1.603, -6.791], [-1.64, 8.021, -6.783], [-4.808, 3.207, -5.654], [1.609, 3.206, -5.681], [1.596, 6.406, -5.669], [-1.59, 3.21, -5.672], [-1.609, 6.403, -5.677], [-0.005, 6.412, -4.536], [-3.198, 3.204, -4.533], [-3.206, 6.407, -4.536], [-0.004, 0.0, -4.53], [0.008, 3.206, -4.536], [-3.205, 1.602, -3.399], [-3.205, 4.807, -3.399], [-3.205, 8.012, -3.399], [0.0, 1.602, -3.399], [0.0, 4.807, -3.399], [1.602, 4.807, -2.266], [-1.602, 1.602, -2.266], [-1.602, 4.807, -2.266], [-1.602, 8.012, -2.266], [-4.807, 4.807, -2.266], [1.602, 6.409, -1.133], [-1.602, 3.205, -1.133], [-1.602, 6.409, -1.133], [-4.807, 3.205, -1.133], [1.602, 3.205, -1.133], [-3.205, 6.409, 0.0], [0.0, 0.0, 0.0], [0.0, 3.205, 0.0], [0.0, 6.409, 0.0], [-3.205, 3.205, 0.0], [-3.205, 8.012, 1.133], [0.0, 1.602, 1.133], [0.0, 4.807, 1.133], [-3.205, 1.602, 1.133], [-3.205, 4.807, 1.133], [-1.602, 4.807, 2.266], [-1.602, 8.012, 2.266], [-4.807, 4.807, 2.266], [1.602, 4.807, 2.266], [-1.602, 1.602, 2.266], [-1.602, 6.409, 3.399], [-4.807, 3.205, 3.399], [1.602, 3.205, 3.399], [1.602, 6.409, 3.399], [-1.602, 3.205, 3.399], [0.003, 3.202, 4.536], [-0.003, 6.403, 4.536], [-3.205, 3.2, 4.53], [-3.204, 6.416, 4.533], [-0.001, 0.008, 4.536], [0.004, 4.798, 5.676], [-3.203, 1.595, 5.668], [-3.208, 4.806, 5.654], [-3.211, 8.024, 5.671], [-0.003, 1.608, 5.682], [-1.613, 4.768, 6.783], [-1.603, 8.025, 6.791], [-4.796, 4.837, 6.799], [-1.61, 1.58, 6.824], [1.604, 4.825, 6.829], [-1.607, 6.379, 7.864], [-4.789, 3.244, 7.918], [1.606, 3.232, 7.958], [-1.648, 3.163, 7.962], [1.615, 6.413, 8.015], [-3.159, 6.397, 9.041], [-0.041, 3.184, 9.05], [-0.056, 6.418, 9.049], [-6.334, 3.24, 9.117], [-3.254, 3.204, 9.139], [-2.671, 8.006, 10.113], [-0.272, 4.79, 10.113], [-3.192, 4.838, 10.257], [-0.386, 7.962, 10.258], [0.118, 1.652, 10.298], [1.251, 4.462, 11.575], [-4.676, 5.278, 12.022], [-1.69, 4.917, 12.266], [2.842, 6.456, 12.362], [0.108, 7.155, 12.47], [-0.989, 2.524, 12.513], [-2.731, 7.254, 12.535], [-3.892, 2.982, 13.433], [0.922, 4.508, 13.894], [0.553, 1.68, 14.902], [-3.461, 5.676, 14.921], [-3.056, 8.538, 15.011], [-1.492, 3.735, 15.025], [-1.865, 0.918, 15.006], [-1.057, 6.526, 15.009], [0.951, 4.506, 16.4], [-3.874, 2.918, 16.226], [-4.664, 5.306, 17.559], [0.139, 6.922, 17.601], [-2.654, 7.329, 17.581], [-1.072, 2.514, 17.574], [2.963, 6.53, 17.6], [-1.881, 4.918, 17.598], [0.938, 4.517, 18.931], [-3.862, 2.908, 18.847], [-3.469, 5.738, 20.168], [1.354, 7.307, 20.183], [-3.072, 8.522, 20.216], [-1.456, 3.718, 20.175], [-1.057, 6.512, 20.201], [0.542, 1.725, 20.196], [0.946, 4.526, 21.552], [-3.873, 2.906, 21.379]]}, "structure_relaxed_in_r2scan": {"lattice_angstrom": [[3.205, 6.409, 0.0], [-6.409, 3.205, 0.0], [-1.965, -2.62, 37.758]], "species": ["Rh", "Nb", "Rh", "Nb", "Nb", "Nb", "Nb", "Nb", "Nb", "Nb", "Rh", "Nb", "Nb", "Rh", "P", "P", "P", "P", "P", "P", "B", "B", "B", "B", "B", "P", "P", "P", "P", "P", "B", "B", "B", "B", "B", "P", "P", "P", "P", "P", "B", "B", "B", "B", "B", "P", "P", "P", "P", "P", "B", "B", "B", "B", "B", "P", "P", "P", "P", "P", "B", "B", "B", "B", "B", "P", "P", "P", "P", "P", "B", "B", "B", "B", "B", "P", "P", "P", "P", "P", "B", "B", "B", "B", "B", "P", "P", "P", "P", "P", "B", "B", "B", "B", "B", "P", "P", "P", "P", "P", "B", "B", "B", "B", "B", "P", "P", "P", "P", "P", "P", "Rh", "Nb", "Nb", "Rh", "Nb", "Nb", "Nb", "Nb", "Nb", "Nb", "Rh", "Rh", "Nb", "Nb", "Nb", "Nb", "Rh", "Rh", "Nb", "Nb", "Nb", "Nb", "Nb", "Nb", "Nb", "Nb", "Rh", "Rh", "Nb", "Nb", "Nb", "Nb"], "cartesian_positions_angstrom": [[-2.693, 7.955, -15.006], [0.104, 7.518, -14.981], [-1.109, 3.136, -14.967], [0.907, 5.115, -14.973], [-3.963, 3.514, -14.884], [-4.748, 5.901, -14.9], [-1.918, 5.608, -13.857], [-0.257, 0.722, -13.46], [-2.383, 2.733, -12.511], [-3.94, 7.491, -12.46], [0.685, 6.298, -12.444], [0.034, 3.515, -12.339], [-1.524, 8.156, -12.225], [-4.283, 4.724, -12.036], [-1.815, 5.104, -11.557], [-4.727, 6.307, -10.285], [1.553, 6.769, -10.232], [-4.78, 3.252, -10.254], [-1.595, 2.634, -10.113], [-1.622, 6.636, -10.1], [0.004, 0.041, -9.128], [0.052, 3.122, -9.13], [-3.216, 6.429, -9.032], [0.0, 6.447, -9.048], [-3.214, 3.155, -9.056], [0.004, 4.783, -8.009], [-3.233, 8.046, -7.955], [-3.171, 4.79, -7.948], [0.037, 1.581, -7.916], [-0.028, 8.01, -7.874], [-1.58, 4.795, -6.822], [1.585, 4.809, -6.825], [-4.778, 4.789, -6.796], [-1.592, 1.604, -6.792], [-1.634, 8.018, -6.782], [-4.807, 3.203, -5.653], [1.611, 3.204, -5.68], [1.595, 6.405, -5.671], [-1.592, 3.206, -5.668], [-1.605, 6.401, -5.675], [-0.004, 6.411, -4.535], [-3.199, 3.204, -4.531], [-3.204, 6.406, -4.537], [-0.005, -0.001, -4.531], [0.008, 3.204, -4.537], [-3.205, 1.602, -3.399], [-3.205, 4.807, -3.399], [-3.205, 8.012, -3.399], [0.0, 1.602, -3.399], [0.0, 4.807, -3.399], [1.602, 4.807, -2.266], [-1.602, 1.602, -2.266], [-1.602, 4.807, -2.266], [-1.602, 8.012, -2.266], [-4.807, 4.807, -2.266], [1.602, 6.409, -1.133], [-1.602, 3.205, -1.133], [-1.602, 6.409, -1.133], [-4.807, 3.205, -1.133], [1.602, 3.205, -1.133], [-3.205, 6.409, 0.0], [0.0, 0.0, 0.0], [0.0, 3.205, 0.0], [0.0, 6.409, 0.0], [-3.205, 3.205, 0.0], [-3.205, 8.012, 1.133], [0.0, 1.602, 1.133], [0.0, 4.807, 1.133], [-3.205, 1.602, 1.133], [-3.205, 4.807, 1.133], [-1.602, 4.807, 2.266], [-1.602, 8.012, 2.266], [-4.807, 4.807, 2.266], [1.602, 4.807, 2.266], [-1.602, 1.602, 2.266], [-1.602, 6.409, 3.399], [-4.807, 3.205, 3.399], [1.602, 3.205, 3.399], [1.602, 6.409, 3.399], [-1.602, 3.205, 3.399], [0.004, 3.206, 4.536], [-0.002, 6.406, 4.535], [-3.203, 3.2, 4.531], [-3.203, 6.415, 4.531], [0.001, 0.008, 4.537], [0.01, 4.805, 5.675], [-3.199, 1.596, 5.67], [-3.201, 4.807, 5.652], [-3.204, 8.023, 5.668], [0.002, 1.612, 5.68], [-1.607, 4.776, 6.782], [-1.602, 8.024, 6.791], [-4.787, 4.837, 6.796], [-1.603, 1.586, 6.824], [1.616, 4.829, 6.822], [-1.598, 6.383, 7.874], [-4.782, 3.243, 7.916], [1.622, 3.238, 7.948], [-1.634, 3.177, 7.954], [1.629, 6.415, 8.008], [-3.151, 6.401, 9.056], [-0.017, 3.194, 9.032], [-0.034, 6.411, 9.048], [-6.323, 3.258, 9.13], [-3.242, 3.21, 9.128], [-2.631, 8.02, 10.113], [-0.22, 4.788, 10.101], [-3.244, 4.836, 10.255], [-0.356, 7.963, 10.232], [0.109, 1.683, 10.284], [1.312, 4.588, 11.558], [-4.716, 5.339, 12.032], [-1.738, 4.891, 12.226], [2.901, 6.449, 12.337], [0.116, 7.109, 12.454], [-1.07, 2.477, 12.461], [-2.73, 7.236, 12.515], [-3.918, 2.956, 13.465], [0.812, 4.501, 13.861], [0.524, 1.667, 14.897], [-3.501, 5.663, 14.886], [-3.122, 8.518, 14.97], [-1.53, 3.733, 15.007], [-1.896, 0.92, 14.979], [-1.098, 6.526, 14.988], [0.933, 4.489, 16.382], [-3.91, 2.898, 16.22], [-4.687, 5.293, 17.573], [0.107, 6.904, 17.608], [-2.686, 7.318, 17.566], [-1.101, 2.508, 17.563], [2.928, 6.513, 17.574], [-1.903, 4.904, 17.573], [0.91, 4.502, 18.94], [-3.891, 2.885, 18.824], [-3.496, 5.717, 20.186], [1.327, 7.297, 20.194], [-3.1, 8.5, 20.197], [-1.49, 3.706, 20.15], [-1.084, 6.502, 20.21], [0.525, 1.713, 20.185], [0.915, 4.519, 21.546], [-3.9, 2.879, 21.381]]}}], "notes_on_the_results": {"notes": ["in cell 1 the two interfaces together are rich in the semiconductor's anions, as the search could choose among a face's endings and add atoms; a real contact with fewer to draw on could have another barrier", "the search could add or remove atoms at the chemical potentials given, as if from a reservoir, and the interface energy includes what that gained; had the two crystals been their only source, with pure elements left over, the same cells would give 1.74 J/m², or less if those elements reacted in turn"]}, "run_times": ["structure search with the learned potential PET-MAD (143 atoms): 969 s on 16 vCPUs (AMD EPYC).", "r²SCAN relaxation in our DFT code (143 atoms): 113 s on 16 vCPUs (AMD EPYC).", "r²SCAN single point in our DFT code (143 atoms): 336 s on 16 vCPUs (AMD EPYC)."]}